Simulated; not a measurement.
{"subject": "Segregation of Ru in place of Al to the Σ7 (321)[-111] symmetric tilt boundary of RuAl (CsCl type)", "series": ["Guests in place of Al at the Σ7 (321)[-111] symmetric tilt boundary of RuAl (CsCl type), in which the guest changes", "Ru in place of Al at the grain boundaries of RuAl (CsCl type), in which the boundary changes"], "method": "Plane-wave PAW r²SCAN, at a cutoff of 450 eV, with no spin–orbit coupling, zero-point energy or entropy. The periodic cell has 180 sites and one guest for every 1.00 nm² of the boundary, 9.4 Å from its images. Its size is fixed, and its second boundary, whose atoms are held, is 12.2 Å away. The learned potential PET-MAD proposed forms at the boundary from 52 starts. r²SCAN relaxed 6 of those forms, mostly the likeliest to be lowest. The perfect crystal, in a cell of 128 sites, was searched likewise. A guest beside a vacancy wasn't tried, and a large one may lie lower there. Relaxations ran to 0.015 eV/Å, looser than the program's default, on 4 k-points with a Gaussian smearing of 0.25 eV. Each energy is a single point on 23 k-points, at a smearing of 0.15 eV, with a search for lower electronic states, extrapolated to no smearing. In those the program solves a few k-points and interpolates to the rest, which isn't its default, and the search's trials take a coarser mesh. The other cells' meshes are about as dense. The other methods are such single points on r²SCAN's lowest structures, scaled to their own volume of RuAl: PBEsol (360 eV, lengths × 0.9975) and RPBE (360 eV, lengths × 1.0131). Neighbours are an element's atoms up to 1.25 times as far as its nearest. A segregation energy is a form's energy less that of the guest's lowest form in the perfect crystal, so a negative one means that the boundary binds it. Whether the guest would dissolve or precipitate isn't tested.", "known_errors": "In our tests on 6 cases in conducting compounds, twice the area moved the lowest segregation energy by 0.03 eV on average (3% of the mean size, and at most 0.05 eV), and the change in the work of separation by 0.02 eV on average (2% of the mean size, and at most 0.03 eV). Harder searches on other potentials found a form over 0.05 eV lower, in the bulk or at the boundary, in 1 of 20 random cases, and on the faces in 1 of 20. The wider cells were of NiAl, RuAl and TiN, the searches were in those, ZrN and TaN, and neither had a silicide or an antisite.", "lab_check": "Too few measurements could be compared to pass or fail our segregation energies in conducting compounds. Against the only one, a loosely measured free energy in NiAl, r²SCAN bound the guest too strongly, by 438% of the measured size.", "clean_boundary": {"method": "r²SCAN", "crystal": "CsCl type", "sigma": 7, "disorientation_deg": 38.21, "energy_J_m2": 1.542, "excess_volume_A": 0.24, "work_of_separation_J_m2": 3.82, "roomiest_hole_radius_A": 1.94, "roomiest_hole_radius_in_the_bulk_A": 1.67, "repeat_in_coincidence_cells": 1, "found_by": "A search of 764 trials on interatomic potentials, ranked by the learned PET-MAD, varied the grains' slide, the boundary's number of atoms and its repeat, at the crystal's composition. r²SCAN relaxed the lowest candidates, and this is the lowest of those that ended soundly, or the simplest that ties with it."}, "in_the_perfect_crystal": [{"form": "in place of Al", "r²SCAN": {"site_without_the_guest": {"neighbours": "8 Ru at a mean 2.58 Å and 6 Al at a mean 2.98 Å", "Voronoi_volume_A3": 13.3}, "guest_to_neighbours_A": {"Ru": [2.59, 2.59, 2.59, 2.59, 2.59, 2.59, 2.6, 2.6], "Al": [2.99, 2.99, 2.99, 2.99, 2.99, 2.99]}, "guest_Voronoi_volume_A3": 13.4, "largest_move_of_the_host_A": 0.03, "guest_Bader_charge_e": 0.07, "guest_Hirshfeld_moment_muB": 1.43}, "PBEsol": {"guest_Hirshfeld_moment_muB": 1.18}, "RPBE": {"guest_Hirshfeld_moment_muB": 1.3}}], "at_the_boundary": [{"form": "in place of Al, on the plane (the tightest site)", "such_places_per_nm2": 3.0, "r²SCAN": {"site_without_the_guest": {"neighbours": "7 Ru at a mean 2.50 Å and 5 Al at a mean 2.90 Å", "Voronoi_volume_A3": 12.8}, "guest_to_neighbours_A": {"Ru": [2.4, 2.46, 2.53, 2.54, 2.55, 2.56, 2.56], "Al": [2.75, 2.91, 2.93, 2.93, 2.97]}, "guest_Voronoi_volume_A3": 13.0, "largest_move_of_the_host_A": 0.13, "guest_Bader_charge_e": -0.27, "guest_Hirshfeld_moment_muB": 0.0, "segregation_energy_eV": -0.3}, "PBEsol": {"guest_Hirshfeld_moment_muB": 0.0}, "RPBE": {"guest_Hirshfeld_moment_muB": 0.0}}, {"form": "in place of Al, 0.3 Å from the plane (the roomiest site)", "such_places_per_nm2": 3.0, "r²SCAN": {"site_without_the_guest": {"neighbours": "8 Ru at a mean 2.71 Å and 6 Al at a mean 3.19 Å", "Voronoi_volume_A3": 15.3}, "guest_to_neighbours_A": {"Ru": [2.52, 2.56, 2.58, 2.61, 2.64, 2.82, 2.94, 2.95, 3.14], "Al": [2.92, 2.93, 3.1, 3.39, 3.41, 3.52, 3.62]}, "guest_Voronoi_volume_A3": 15.2, "largest_move_of_the_host_A": 0.14, "guest_Bader_charge_e": -0.03, "guest_Hirshfeld_moment_muB": 0.8, "segregation_energy_eV": -0.18}}, {"form": "in place of Al, 1.5 Å from the plane", "such_places_per_nm2": 3.0, "r²SCAN": {"site_without_the_guest": {"neighbours": "7 Ru at a mean 2.58 Å and 6 Al at a mean 2.93 Å", "Voronoi_volume_A3": 13.6}, "guest_to_neighbours_A": {"Ru": [2.52, 2.56, 2.59, 2.59, 2.63, 2.71, 2.72], "Al": [2.68, 2.82, 2.88, 2.9, 2.99, 3.28]}, "guest_Voronoi_volume_A3": 13.8, "largest_move_of_the_host_A": 0.19, "guest_Bader_charge_e": -0.26, "guest_Hirshfeld_moment_muB": 1.12, "segregation_energy_eV": -0.13}}, {"form": "in place of Al, 1.3 Å from the plane", "such_places_per_nm2": 3.0, "r²SCAN": {"site_without_the_guest": {"neighbours": "7 Ru at a mean 2.57 Å and 6 Al at a mean 2.98 Å", "Voronoi_volume_A3": 13.7}, "guest_to_neighbours_A": {"Ru": [2.53, 2.54, 2.59, 2.61, 2.64, 2.66, 2.72], "Al": [2.7, 2.89, 2.9, 2.92, 2.99, 3.29]}, "guest_Voronoi_volume_A3": 13.9, "largest_move_of_the_host_A": 0.15, "guest_Bader_charge_e": -0.24, "guest_Hirshfeld_moment_muB": 1.1, "segregation_energy_eV": -0.08}}, {"form": "in place of Al, 2.8 Å from the plane", "such_places_per_nm2": 3.0, "r²SCAN": {"site_without_the_guest": {"neighbours": "8 Ru at a mean 2.65 Å and 5 Al at a mean 2.95 Å", "Voronoi_volume_A3": 14.1}, "guest_to_neighbours_A": {"Ru": [2.54, 2.55, 2.6, 2.6, 2.63, 2.64, 2.64, 3.03], "Al": [2.75, 2.86, 3.02, 3.11, 3.11, 3.44]}, "guest_Voronoi_volume_A3": 14.2, "largest_move_of_the_host_A": 0.09, "guest_Bader_charge_e": -0.03, "guest_Hirshfeld_moment_muB": 1.34, "segregation_energy_eV": 0.0}}, {"form": "in place of Al, 2.2 Å from the plane", "such_places_per_nm2": 3.0, "r²SCAN": {"site_without_the_guest": {"neighbours": "7 Ru at a mean 2.55 Å and 5 Al at a mean 2.89 Å", "Voronoi_volume_A3": 13.4}, "guest_to_neighbours_A": {"Ru": [2.47, 2.54, 2.55, 2.56, 2.6, 2.65, 2.71, 3.09], "Al": [2.7, 2.77, 2.93, 3.02, 3.18]}, "guest_Voronoi_volume_A3": 13.7, "largest_move_of_the_host_A": 0.15, "guest_Bader_charge_e": -0.16, "guest_Hirshfeld_moment_muB": 1.22, "segregation_energy_eV": 0.07}}], "lowest_form": {"segregation_energy_eV": {"r²SCAN": -0.3, "PBEsol": -0.67, "RPBE": -0.52}, "agreement": "The methods agree on the sign. In r²SCAN, PBEsol and RPBE the boundary binds the guest. They span 0.37 eV, or 55% of the largest."}, "cohesion": {"method": "The cell is parted at the weakest cut that was found for the clean boundary (others may be as weak) by 13 Å of vacuum, with a dipole correction, and relaxed. The change in the work of separation is the guest's energy on the faces less that in its lowest form at the boundary (Rice and Wang's measure), so a positive one strengthens it and a negative one embrittles it. This is ideal brittle parting, with no plasticity, and it matters only as far as the guest gathers there. r²SCAN relaxed 3 of the potential's forms on the faces.", "lab_check": "Too few measurements could be compared to pass or fail our changes to cohesion in conducting compounds. r²SCAN had the right sign for 0 of 2 guests that mechanical tests find to strengthen NiAl's boundaries, or for 2 of 2 with the guest left where the cut finds it. No other compound was checked.", "doubts": ["Some of these results are doubtful; see the notes after them."], "with_the_guest_in_its_lowest_form_on_or_just_under_either_face": {"form": "in place of Al, 1.4 Å beneath the outermost plane of a face that ends in Al and Ru", "r²SCAN": {"site_without_the_guest": {"neighbours": "7 Ru at a mean 2.60 Å and 5 Al at a mean 2.96 Å", "Voronoi_volume_A3": 15.9}, "guest_to_neighbours_A": {"Ru": [2.56, 2.57, 2.6, 2.63, 2.64, 2.64, 2.65], "Al": [2.72, 2.82, 3.04, 3.14, 3.15]}, "guest_Voronoi_volume_A3": 16.4, "largest_move_of_the_host_A": 0.08, "guest_Bader_charge_e": -0.16, "guest_Hirshfeld_moment_muB": 1.06, "change_in_work_function_eV": 0.01, "segregation_energy_eV": -0.13}, "PBEsol": {"guest_Hirshfeld_moment_muB": 0.0}, "RPBE": {"guest_Hirshfeld_moment_muB": 0.65}, "change_in_work_of_separation_eV_per_guest": {"r²SCAN": 0.17, "PBEsol": 0.35, "RPBE": 0.28}, "at_this_coverage": {"r²SCAN": {"J_m2": 0.03, "percent_of_the_clean_work": 0.7}}, "agreement": "The methods agree on the sign. In r²SCAN, PBEsol and RPBE it raises the work of separation of the boundary. They span 0.18 eV, or 51% of the largest."}, "with_the_guest_left_where_that_cut_finds_it": {"form": "in place of Al, in the outermost plane of a face that ends in Al and Ru", "r²SCAN": {"site_without_the_guest": {"neighbours": "5 Ru at a mean 2.56 Å and 3 Al at a mean 2.92 Å"}, "guest_to_neighbours_A": {"Ru": [2.43, 2.48, 2.53, 2.62, 2.68], "Al": [2.8, 2.83, 3.15]}, "largest_move_of_the_host_A": 0.1, "guest_Bader_charge_e": -0.22, "guest_Hirshfeld_moment_muB": 1.14, "change_in_work_function_eV": 0.02, "segregation_energy_eV": 0.05}, "PBEsol": {"guest_Hirshfeld_moment_muB": 0.0}, "RPBE": {"guest_Hirshfeld_moment_muB": 0.59}, "change_in_work_of_separation_eV_per_guest": {"r²SCAN": 0.35, "PBEsol": 0.56, "RPBE": 0.37}, "at_this_coverage": {"r²SCAN": {"J_m2": 0.06, "percent_of_the_clean_work": 1.5}}, "agreement": "The methods agree on the sign. In r²SCAN, PBEsol and RPBE it raises the work of this parting, which isn't the easiest. They span 0.21 eV, or 38% of the largest."}, "notes_on_the_results": {"doubts": ["In r²SCAN, on the faces, the cell without the guest is magnetic, which may be an artefact."]}}, "structure": {"about": "The lowest form at the boundary, relaxed in r²SCAN, in Å, from the guest outwards. The boundary is normal to z.", "cell": [[8.611, -6.444, 0.0], [6.889, 6.444, 0.0], [0.0, 0.0, 24.395]], "atoms": "Ru 0.00 0.00 0.00; Ru -0.98 -0.30 2.17; Ru -0.87 -0.49 -2.25; Ru 0.89 -2.36 -0.27; Ru 0.95 1.91 -1.37; Ru 0.94 2.06 1.19; Ru -2.55 0.04 -0.04; Ru 2.55 0.06 -0.04; Al 1.61 -0.29 2.21; Al 1.70 -0.47 -2.32; Al -1.71 -2.37 -0.22; Al -1.64 1.93 -1.46; Al -1.69 2.09 1.27; Al 0.11 -2.60 2.81; Al 0.02 1.59 3.67; Al 0.15 -2.73 -2.98; Al 0.05 1.39 -3.82; Al 0.02 4.10 -0.24; Al -3.49 -0.45 -2.29; Al 3.50 -2.32 -0.24; Al -3.60 -0.28 2.17; Al 3.51 2.07 1.30; Al 3.54 1.92 -1.48; Ru -2.46 -2.50 2.70; Ru -0.78 -4.36 1.20; Ru 2.68 -2.55 2.72; Ru 0.81 -0.75 4.47; Ru -2.44 -2.70 -2.90; Ru -2.55 1.56 3.62; Ru 4.21 -0.32 2.08; Ru 2.60 1.58 3.62; Ru -2.52 1.39 -3.79; Ru -0.74 -4.48 -1.42; Ru -0.73 3.71 -2.90; Ru -0.75 3.88 2.70; Ru 0.88 -0.91 -4.63; Ru 2.63 1.41 -3.78; Ru 2.71 -2.73 -2.92; Ru -4.20 1.95 -1.41; Ru 4.29 -0.48 -2.21; Ru -2.55 4.13 -0.15; Ru -4.25 2.07 1.21; Al 1.78 -4.36 1.29; Ru -4.30 -2.35 -0.17; Al -1.79 -0.76 4.58; Al -1.71 -0.91 -4.69; Al -5.11 0.07 -0.07; Al 1.87 3.73 -2.96; Al 1.83 3.88 2.80; Al 1.83 -4.56 -1.52; Al 5.23 0.10 -0.07; Al 3.40 -0.74 4.50; Al -3.30 3.73 -2.94; Al -3.34 3.86 2.77; Al 3.47 -0.90 -4.63; Ru -0.85 -3.05 5.20; Ru 0.88 -4.89 3.63; Ru -0.87 1.11 6.04; Al 1.75 -3.03 5.17; Ru -4.34 -0.75 4.47; Ru 0.88 3.41 5.20; Ru -0.79 -3.21 -5.35; Ru -0.81 0.94 -6.19; Ru 0.93 3.25 -5.35; Al 1.72 1.11 6.02; Ru -4.28 -0.92 -4.62; Ru 0.91 -5.06 -3.81; Al -1.69 3.41 5.17; Ru 0.90 -6.38 -0.04; Al -1.64 3.24 -5.33; Ru -6.04 -0.50 -2.23; Al 1.81 -3.19 -5.34; Ru -6.13 -0.32 2.09; Al 1.77 0.94 -6.18; Al -5.16 1.56 3.64; Al 5.17 1.57 3.63; Al -5.12 1.38 -3.80; Al 5.21 1.39 -3.80; Al -3.41 -3.02 5.18; Al -0.05 -1.21 6.87; Al -3.45 1.11 6.02; Al -3.36 -3.19 -5.33; Al 6.76 -0.30 2.18; Al -3.40 0.94 -6.18; Al 0.00 -1.38 -7.04; Al 0.02 5.53 -4.64; Al 6.85 -0.47 -2.29; Al -0.04 5.69 4.49; Ru 4.32 -3.04 5.18; Ru 2.54 -1.20 6.86; Ru 4.30 1.11 6.02; Ru -2.63 -1.21 6.89; Ru 6.00 -0.76 4.46; Ru -4.23 3.24 -5.34; Ru 2.60 -1.37 -7.02; Ru -2.57 -1.37 -7.03; Ru 4.35 0.94 -6.18; Ru 6.06 -0.92 -4.62; Al -0.01 -5.34 6.02; Al 0.01 2.95 7.58; Al 0.09 2.79 -7.71; Al 0.04 -5.51 -6.19; Ru 0.87 -3.48 7.58; Ru 0.84 0.65 8.40; Al -1.71 -3.50 7.58; Ru -2.58 2.97 7.58; Ru 2.59 2.96 7.58; Ru -2.50 2.80 -7.73; Ru -6.04 1.11 6.02; Ru 0.94 -3.65 -7.74; Al -1.74 0.67 8.41; Ru 0.89 0.47 -8.57; Al 5.11 -1.20 6.86; Ru 2.67 2.80 -7.73; Ru -5.98 0.94 -6.18; Ru -0.90 5.24 6.86; Al -1.63 -3.66 -7.71; Ru -0.84 5.07 -7.02; Al -5.22 -1.20 6.86; Al -1.68 0.47 -8.56; Al 5.17 -1.37 -7.03; Al -5.17 -1.37 -7.03; Al 3.45 -3.49 7.57; Al 3.43 0.66 8.40; Al 3.54 -3.66 -7.71; Al 3.49 0.47 -8.56; Ru -4.33 0.65 8.41; Ru -0.95 -1.67 9.28; Al 1.62 -1.68 9.26; Ru -4.28 0.47 -8.57; Ru -0.92 -1.86 -9.49; Al 1.67 -1.83 -9.44; Al -3.56 -1.69 9.28; Al -3.50 -1.83 -9.45; Ru 4.21 -1.67 9.28; Ru -0.82 2.53 9.99; Ru 6.00 0.64 8.40; Al 1.78 2.51 9.91; Ru -0.70 2.33 -10.12; Al 1.92 2.32 -10.01; Ru 0.77 4.78 9.28; Ru 6.06 0.47 -8.57; Ru 4.25 -1.86 -9.49; Ru 0.81 4.58 -9.49; Al -1.83 4.76 9.26; Al -1.77 4.61 -9.44; Al 0.06 -3.93 9.91; Al -0.07 0.13 10.72; Al -3.38 2.52 9.91; Al -3.25 2.33 -10.01; Al 0.19 -4.12 -10.01; Al -6.91 0.66 8.40; Al 0.03 -0.07 -10.90; Al -6.85 0.47 -8.56; Ru 2.63 -3.92 9.99; Ru 2.48 0.11 10.79; Ru -2.68 0.11 10.79; Ru 4.35 2.52 9.99; Ru 2.74 -4.11 -10.11; Ru 2.58 -0.03 -10.99; Ru -2.58 -0.03 -10.99; Ru 4.47 2.33 -10.12; Al 5.10 0.13 10.72; Al -5.24 0.13 10.72; Al -5.14 -0.07 -10.90; Al 5.20 -0.07 -10.90; Al -1.73 -2.03 11.89; Ru 0.86 -2.07 12.02; Ru 0.81 2.02 12.19; Al -1.81 1.98 12.13; Ru 0.76 -6.33 10.79; Al 3.44 -2.03 11.89; Al -0.01 4.41 11.89; Al 3.36 1.98 12.13; Ru -0.86 6.42 -10.99; Ru -4.31 -2.07 12.02; Ru -0.91 -4.42 12.19; Al 1.64 -4.46 12.13; Ru -2.59 4.38 12.02; Ru -4.36 2.02 12.19"}, "run_times": ["relaxations with the learned potential PET-MAD, which propose the guest's sites, 3 runs (128 to 180 atoms): 39 to 250 s each on 16 vCPUs (AMD EPYC, Intel Xeon).", "r²SCAN relaxation, 11 runs (128 to 180 atoms): 93 to 479 s each on 8 vCPUs (AMD EPYC, Intel Xeon).", "r²SCAN single point, with a search for lower electronic states, in the DFT code, 7 runs (128 to 180 atoms): 162 to 1,794 s each on 16 vCPUs (AMD EPYC).", "r²SCAN single point, with a search for lower electronic states, in the DFT code, 11 runs (128 to 180 atoms): 31 to 55 s each on one H200.", "PBEsol stresses of the perfect crystal, for its lattice, in the DFT code (2 atoms): 5 s on 16 vCPUs (AMD EPYC).", "PBEsol single point, with a search for lower electronic states, in the DFT code, 7 runs (128 to 180 atoms): 16 to 34 s each on one H200.", "RPBE stresses of the perfect crystal, for its lattice, in the DFT code (2 atoms): 5 s on 16 vCPUs (AMD EPYC).", "RPBE single point, with a search for lower electronic states, in the DFT code, 6 runs (128 to 180 atoms): 16 to 38 s each on one H200.", "RPBE single point, with a search for lower electronic states, in the DFT code (128 atoms): 21 s on one H100.", "r²SCAN single point, with a search for lower electronic states, in the DFT code, in which at least one calculation stopped for want of memory (180 atoms): 1,811 s on 16 vCPUs (AMD EPYC).", "r²SCAN relaxation, 9 runs (180 atoms): 19 to 34 s each on one H200.", "r²SCAN relaxation (180 atoms): 804 s on 16 vCPUs (AMD EPYC)."]}